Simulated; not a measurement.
{"formula": "Zr0.733Y0.267Si", "space_group": "Cmcm", "property": "random alloy", "of": {"alloy": "Zr1-xYxSi", "x": 0.267}, "method": {"name": "r²SCAN on a special quasirandom cell of 60 atoms, at 0 K and without the entropy of mixing", "program": "The DFT code, and icet 4.0 for the arrangement", "known_error": "We have no test on such alloys, and in our tests on eight alloys of two metals, the mixing energy missed the measured or fitted one by 17 meV per atom on average, and by 48 in Cu–Au."}, "notes": ["Neither end member was found to have moments, and the cell was calculated without spin.", "The distances are means over each shared site's 7 nearest atoms.", "Our list of phases has no other structure of this formula, so none was compared."], "values": {"mixing_energy_meV_per_atom": 41.3, "interaction_parameter_eV_per_shared_site": 0.423, "formation_energy_eV_per_atom": -0.918, "density_g_per_cm3": 5.3, "volume_Å3_per_atom": 18.59, "volume_above_vegards_law_percent": -0.4, "mean_nearest_neighbour_distances_Å": {"Zr–Si": 2.83, "Y–Si": 2.89}}, "structure": {"cell": {"a": 3.881, "b": 10.107, "c": 3.791}, "sites": [[{"Zr": 0.733, "Y": 0.267}, "4c", 0, 0.1436, 0.25], ["Si", "4c", 0, 0.4222, 0.25]], "relaxed_in": "r²SCAN", "starting_structure": "one between the relaxed ZrSi and YSi, both begun in the structure of ZrSi, which is a measured one from the Crystallography Open Database"}, "ground_state": {"method": "r²SCAN", "program": "dft", "energy_above_hull_meV_per_atom": 41}, "notes_on_the_results": {"notes": ["The mixing energy takes the end members on the cell's own k-points, and would be 41.4 meV per atom with them on their usual meshes. In our tests on small cells of metals, the k-points left errors of up to 4 meV per atom in the mixing energy.", "The structure is the supercell's average, in ZrSi's symmetry, and the atoms lie up to 0.13 Å from its sites. A learned potential took the relaxation's first steps, and DFT finished it.", "The formation energy is relative to hcp Y (ferromagnetic in r²SCAN, unlike the real metal; the moments lower it by about 40 meV per atom), ω-Zr (lower in r²SCAN than its usual form) and diamond Si."]}, "run_times": {"this_property": ["r²SCAN single point, 15 runs: from 4 s (4 atoms, 480 k-points, light settings) to 14 s (4 atoms, 420 k-points, spin-polarised, light settings) on 4 vCPUs (AMD EPYC), summing to 2.2 min.", "r²SCAN single point, 5 runs: from 8 s (8 atoms, 256 k-points, spin-polarised, light settings) to 2.4 min (60 atoms, 90 k-points) on 16 vCPUs (AMD EPYC), summing to 3.2 min.", "r²SCAN relaxation, 5 runs (4 atoms): from 6 s (160 k-points, 3 steps) to 27 s (200 k-points, spin-polarised, 6 steps) on 4 vCPUs, summing to 73 s.", "r²SCAN relaxation, 3 runs: from 12 s (4 atoms, 2,496 k-points, 5 steps) to 2.8 min (60 atoms, 48 k-points, 5 steps) on 16 vCPUs (AMD EPYC), summing to 3.2 min.", "r²SCAN single point with band energies, 2 runs (4 atoms): 12 s (672 k-points, bands at 491 k-points) and 12 s (480 k-points, bands at 401 k-points) on 4 vCPUs (AMD EPYC).", "The learned potential PET-MAD, first guess at the structure, which DFT may not use (4 atoms): 9 s on 4 vCPUs (Intel Xeon).", "The learned potential PET-MAD, relaxations of the shaken end members, with the choice of their supercell (60 atoms): 18 s on 4 vCPUs (Intel Xeon).", "icet and the learned potential PET-MAD, search for a special quasirandom structure, and its relaxation to start DFT from (60 atoms): 22 s on 4 vCPUs (Intel Xeon).", "Together these used 2.0 vCPU-hours.", "Its runs, timed or not, include those on its pure end members."]}}